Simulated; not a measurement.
{"material": "amorphous Zr₀.₆Al₀.₄O₁.₈ on monolayer WS₂", "family": "amorphous insulators on monolayer channels", "design": {"channel": "WS2", "host": "Zr", "guest": "Al", "share": 0.4, "nitrogen": 0}, "what": "one periodic stack of amorphous Zr₀.₆Al₀.₄O₁.₈ and monolayer WS₂, with two interfaces", "formula": "Al16W12Zr24H8O76S24", "method": "A stack is periodic, with one perfect trigonal prismatic sheet of 12 formula units between the two faces of a film of the insulator. The film was melted and quenched alone by the learned potential PET-MAD, with every mass set to 25 u, and four hydrogens on each face, which extra anions balance (two H₂O in an oxide). Restraints kept it within 21 Å, the anions apart, and each hydrogen on an anion near its face. That potential, with D3's dispersion, laid the sheet on the film and set the stack's height. Then r²SCAN+rVV10 relaxed its atoms for up to about eight steps at Γ, and r²SCAN at one other k-point lined up the sheet and the film's middle by the potentials at their atoms. The insulator's edges are medians over 6 cells of the glass alone, which PET-MAD quenched and r²SCAN relaxed. They are from PBE0 with 1/ε∞ of exact exchange, in one snapshot of PET-MAD's zero-point and 300 K vibrations. The sheet is cut from the 2H crystal, as r²SCAN+rVV10 relaxes that. Its edges are the free sheet's in HSE06, each moved as spin–orbit coupling moves r²SCAN's. The code is our DFT code, but for the crystal, the spin–orbit shifts and the glass's ε∞, which are VASP's.", "check_against_measurements": {"summary": "This method failed its check, against 20 barriers for holes by photoemission on MoS₂ and WS₂ of one or more layers. A change of insulator was 1.31 eV off (root mean square), where 0.5 was allowed and predicting no change gives 1.28. The values were 1.0 eV off, and the worst, one each of TiO₂ and ZnO, 2.5 eV. Three changes of channel on silica were 0.95 eV off, against 0.57. Six conduction edges by internal photoemission were from 0.4 eV too low to 1.4 eV too high. These figures are from before hydrogen was tethered to the anions in the melt. The channel's gap, which the barrier for electrons subtracts, is unchecked, as are the density, the permittivity and the bonds.", "properties": {}}, "caveats": ["The barriers rest on the dipoles of the film's faces, which the potential and the assumed amount of hydrogen set, and the standard errors leave that out. The potential feels no long-range field, and nothing keeps a film unpolarised. So a stack's barriers are for the film's middle, between faces whose own can differ by 2 eV. An insulator that is grown on a sheet may meet it quite differently, and its screening of the sheet's gap isn't included.", "A stack has a gap if r²SCAN gives it over 0.3 eV at its one k-point. The others are averaged in, and the mean is unsound if they are the majority.", "By our own rule, a cell is partly crystallised if its cations' strongest Bragg peak is over half a perfect crystal's. Glassy ones have 0.15 to 0.4 of it, and some lie between.", "The hybrid's gaps of these glasses can miss those of real films by about 2 eV either way. Silica's is 9.9 eV against a measured 8.9 (Afanas'ev and Stesmans, 2000).", "The quick quench leaves defects in some films, such as molecules of water, or silicon with under four anions."], "against_photoemission": "This very pair wasn't compared. In the check's ZrO₂ on monolayer WS₂, the barrier for holes is 0.57 eV below one group's measured value. This design may miss by another amount.", "this_stack": {"electron_barrier_ev": 1.641, "hole_barrier_ev": 2.35, "r2scan_gap_at_one_k_point_ev": 2.427}, "mean_of_all_stacks": {"electron_barrier_ev": 1.717, "hole_barrier_ev": 2.273, "percent_with_a_gap": 100.0}, "partly_crystallised": false, "strongest_bragg_peak_of_the_cations": 0.203, "closest_pair_across_without_hydrogen": {"atoms": "S–O", "angstrom": 2.91}, "hydrogens_on_no_anion": 0, "quench_ps": 13.8, "structure_from_learned_potential": {"lattice_angstrom": [[10.97, 0.0, 0.0], [-5.485, 9.5, 0.0], [0.0, 0.0, 22.582]], "sites_fractional": [["W", 0.1701, 0.6733, 0.0702], ["S", 0.8374, 0.3412, 0.0011], ["S", 0.8372, 0.3406, 0.1393], ["W", 0.3375, 0.0072, 0.0703], ["S", 0.0017, 0.6731, 0.0022], ["S", 0.0035, 0.6733, 0.1398], ["W", 0.1702, 0.1736, 0.07], ["S", 0.8378, 0.8403, 0.0007], ["S", 0.8355, 0.8401, 0.1393], ["W", 0.3353, 0.5056, 0.069], ["S", 0.0043, 0.1741, 0.0007], ["S", 0.0037, 0.1736, 0.1392], ["W", 0.5042, 0.8425, 0.0691], ["S", 0.1688, 0.507, 0.0008], ["S", 0.1707, 0.5072, 0.1391], ["W", 0.5032, 0.3398, 0.0701], ["S", 0.1694, 0.0053, 0.0016], ["S", 0.1705, 0.0076, 0.1394], ["W", 0.6711, 0.6734, 0.0693], ["S", 0.3365, 0.3392, 0.0006], ["S", 0.3365, 0.341, 0.1391], ["W", 0.8365, 0.0071, 0.0699], ["S", 0.5034, 0.6732, 0.0001], ["S", 0.5032, 0.6749, 0.1359], ["W", 0.6707, 0.1736, 0.0703], ["S", 0.3365, 0.8408, 0.0009], ["S", 0.3373, 0.8405, 0.139], ["W", 0.8359, 0.5066, 0.0707], ["S", 0.5045, 0.1733, 0.0018], ["S", 0.5037, 0.174, 0.1396], ["W", 0.0025, 0.8398, 0.0709], ["S", 0.6699, 0.5055, 0.0006], ["S", 0.669, 0.5071, 0.1394], ["W", 0.0037, 0.3403, 0.0704], ["S", 0.671, 0.0082, 0.0001], ["S", 0.6703, 0.0074, 0.139], ["O", 0.4623, 0.663, 0.6676], ["Zr", 0.0078, 0.5614, 0.6031], ["O", 0.9106, 0.9746, 0.4494], ["Zr", 0.4608, 0.5383, 0.5926], ["O", 0.3591, 0.9436, 0.5728], ["Zr", 0.1882, 0.829, 0.7171], ["O", 0.38, 0.5045, 0.7562], ["O", 0.4517, 0.7944, 0.3416], ["O", 0.6927, 0.0432, 0.3787], ["O", 0.9642, 0.9204, 0.5546], ["Zr", 0.8677, 0.7768, 0.4039], ["O", 0.0266, 0.4494, 0.3647], ["O", 0.5026, 0.351, 0.4359], ["O", 0.9489, 0.706, 0.5899], ["O", 0.7903, 0.7319, 0.3099], ["O", 0.0305, 0.977, 0.8194], ["Zr", 0.8429, 0.7864, 0.781], ["Zr", 0.0214, 0.1163, 0.5234], ["Zr", 0.7836, 0.2914, 0.5193], ["O", 0.287, 0.3766, 0.6488], ["O", 0.2648, 0.0243, 0.4842], ["O", 0.4986, 0.4245, 0.5371], ["O", 0.0371, 0.8038, 0.4604], ["Al", 0.5526, 0.5834, 0.7216], ["O", 0.6799, 0.7271, 0.5971], ["O", 0.4682, 0.6374, 0.5098], ["Al", 0.1735, 0.4552, 0.5172], ["Zr", 0.1849, 0.1662, 0.6546], ["Zr", 0.5434, 0.554, 0.4535], ["Zr", 0.9885, 0.1424, 0.8053], ["Zr", 0.5385, 0.0494, 0.6224], ["Zr", 0.2455, 0.5413, 0.6864], ["O", 0.8714, 0.4811, 0.2767], ["O", 0.2589, 0.1502, 0.3823], ["Zr", 0.8868, 0.202, 0.6678], ["O", 0.4545, 0.8728, 0.4587], ["Al", 0.3457, 0.4312, 0.8296], ["O", 0.8849, 0.2288, 0.865], ["O", 0.5978, 0.1106, 0.7985], ["O", 0.3565, 0.169, 0.747], ["O", 0.7964, 0.9518, 0.8102], ["O", 0.1961, 0.253, 0.8258], ["O", 0.4005, 0.5239, 0.3753], ["O", 0.689, 0.9957, 0.6799], ["O", 0.2165, 0.1354, 0.5679], ["Al", 0.7977, 0.0985, 0.3088], ["Zr", 0.4864, 0.249, 0.3596], ["Al", 0.8516, 0.4389, 0.364], ["Al", 0.8379, 0.0738, 0.4234], ["O", 0.7857, 0.4294, 0.5939], ["O", 0.0259, 0.4153, 0.6642], ["O", 0.7552, 0.1758, 0.5987], ["O", 0.0081, 0.4412, 0.5351], ["O", 0.7526, 0.661, 0.4858], ["O", 0.4888, 0.4226, 0.8598], ["Al", 0.7686, 0.2583, 0.8162], ["O", 0.6588, 0.7331, 0.398], ["O", 0.4825, 0.8087, 0.8145], ["O", 0.5401, 0.8702, 0.5903], ["Al", 0.3457, 0.4255, 0.3026], ["O", 0.4932, 0.2176, 0.6024], ["O", 0.8502, 0.4227, 0.4485], ["Zr", 0.1461, 0.9009, 0.5625], ["Al", 0.5063, 0.944, 0.3888], ["Zr", 0.0393, 0.6156, 0.452], ["O", 0.5708, 0.4842, 0.6604], ["O", 0.4481, 0.3435, 0.2973], ["O", 0.2539, 0.901, 0.8006], ["Al", 0.631, 0.8222, 0.6464], ["Al", 0.1038, 0.1193, 0.3474], ["Zr", 0.6096, 0.7525, 0.313], ["O", 0.1673, 0.2663, 0.2999], ["O", 0.583, 0.1804, 0.4987], ["O", 0.032, 0.1431, 0.7175], ["O", 0.0062, 0.1621, 0.6096], ["Al", 0.8228, 0.743, 0.5559], ["O", 0.8547, 0.2096, 0.7594], ["O", 0.4305, 0.9728, 0.7017], ["O", 0.4149, 0.0305, 0.368], ["O", 0.2705, 0.5553, 0.5813], ["O", 0.281, 0.5274, 0.8663], ["O", 0.9856, 0.7665, 0.7374], ["O", 0.1711, 0.9626, 0.6546], ["O", 0.1493, 0.7073, 0.8941], ["Al", 0.6309, 0.3669, 0.6401], ["O", 0.6869, 0.7806, 0.7199], ["O", 0.6748, 0.5784, 0.772], ["O", 0.8928, 0.2564, 0.2711], ["O", 0.8656, 0.1675, 0.4888], ["O", 0.9491, 0.139, 0.3588], ["Zr", 0.2086, 0.9452, 0.4028], ["Zr", 0.2801, 0.6914, 0.8371], ["O", 0.1836, 0.6932, 0.6522], ["O", 0.36, 0.1514, 0.8931], ["Zr", 0.2467, 0.0798, 0.8219], ["O", 0.1729, 0.3048, 0.4963], ["O", 0.2174, 0.5781, 0.4587], ["Al", 0.0563, 0.3478, 0.3077], ["O", 0.7415, 0.39, 0.8372], ["O", 0.637, 0.2507, 0.6937], ["Al", 0.4992, 0.1374, 0.741], ["O", 0.4822, 0.5834, 0.2598], ["O", 0.7162, 0.936, 0.2748], ["O", 0.1882, 0.7462, 0.3868], ["O", 0.8987, 0.6156, 0.3829], ["O", 0.224, 0.5049, 0.2915], ["O", 0.8015, 0.6716, 0.8637], ["O", 0.6839, 0.2994, 0.3494], ["O", 0.1524, 0.7147, 0.5337], ["Zr", 0.3748, 0.775, 0.5313], ["Zr", 0.2679, 0.615, 0.3678], ["Zr", 0.4255, 0.2148, 0.5167], ["O", 0.0393, 0.9326, 0.3524], ["Zr", 0.6354, 0.9498, 0.7699], ["O", 0.2012, 0.6366, 0.7555], ["Al", 0.6639, 0.4919, 0.8391], ["H", 0.862, 0.3902, 0.2623], ["H", 0.8667, 0.7743, 0.2821], ["H", 0.7886, 0.4825, 0.263], ["H", 0.4632, 0.602, 0.2197], ["H", 0.8684, 0.69, 0.8948], ["H", 0.8939, 0.2493, 0.9069], ["H", 0.418, 0.2558, 0.8907], ["H", 0.1422, 0.7909, 0.8933]]}, "structure_after_r2scan": {"lattice_angstrom": [[10.97, 0.0, 0.0], [-5.485, 9.5, 0.0], [0.0, 0.0, 22.582]], "sites_fractional": [["W", 0.1755, 0.7226, 0.0729], ["S", 0.8425, 0.3897, 0.0035], ["S", 0.8421, 0.3891, 0.1421], ["W", 0.3421, 0.0564, 0.0731], ["S", 0.008, 0.7231, 0.004], ["S", 0.0088, 0.7225, 0.1428], ["W", 0.1754, 0.2222, 0.073], ["S", 0.8423, 0.8894, 0.0035], ["S", 0.8418, 0.8893, 0.1429], ["W", 0.3414, 0.5553, 0.0729], ["S", 0.0088, 0.2225, 0.0037], ["S", 0.0092, 0.2223, 0.1424], ["W", 0.5086, 0.8908, 0.0724], ["S", 0.1755, 0.5557, 0.0038], ["S", 0.1754, 0.5563, 0.1428], ["W", 0.5087, 0.3893, 0.0737], ["S", 0.1746, 0.055, 0.0039], ["S", 0.1755, 0.0562, 0.143], ["W", 0.6758, 0.7228, 0.073], ["S", 0.3424, 0.3889, 0.0035], ["S", 0.3407, 0.388, 0.1426], ["W", 0.8416, 0.0557, 0.0732], ["S", 0.5083, 0.7225, 0.0032], ["S", 0.5091, 0.7253, 0.1411], ["W", 0.6756, 0.2228, 0.0732], ["S", 0.3414, 0.8902, 0.0032], ["S", 0.3422, 0.8896, 0.1424], ["W", 0.8417, 0.556, 0.0732], ["S", 0.5097, 0.2237, 0.0044], ["S", 0.509, 0.2224, 0.1431], ["W", 0.0083, 0.8895, 0.0736], ["S", 0.6746, 0.5552, 0.0038], ["S", 0.6757, 0.5564, 0.143], ["W", 0.0094, 0.3896, 0.0732], ["S", 0.6759, 0.0569, 0.0031], ["S", 0.675, 0.0562, 0.1425], ["O", 0.4598, 0.6456, 0.6669], ["Zr", 0.0069, 0.547, 0.6023], ["O", 0.9056, 0.9579, 0.4484], ["Zr", 0.4588, 0.5231, 0.5915], ["O", 0.3577, 0.93, 0.5708], ["Zr", 0.1858, 0.813, 0.7161], ["O", 0.3779, 0.4874, 0.7558], ["O", 0.4528, 0.7796, 0.341], ["O", 0.6908, 0.0287, 0.3783], ["O", 0.9624, 0.9058, 0.5537], ["Zr", 0.865, 0.7625, 0.4027], ["O", 0.0276, 0.4379, 0.3648], ["O", 0.5005, 0.3359, 0.4341], ["O", 0.9472, 0.6908, 0.5878], ["O", 0.7937, 0.7249, 0.3062], ["O", 0.0286, 0.9604, 0.8188], ["Zr", 0.841, 0.7705, 0.7799], ["Zr", 0.0195, 0.101, 0.5224], ["Zr", 0.7821, 0.2767, 0.5189], ["O", 0.2844, 0.3603, 0.6476], ["O", 0.2633, 0.0121, 0.4821], ["O", 0.494, 0.4086, 0.5355], ["O", 0.0358, 0.7905, 0.4593], ["Al", 0.5497, 0.5668, 0.7206], ["O", 0.678, 0.712, 0.5962], ["O", 0.4676, 0.6241, 0.5089], ["Al", 0.1707, 0.439, 0.5163], ["Zr", 0.1833, 0.1504, 0.6542], ["Zr", 0.5394, 0.5385, 0.4519], ["Zr", 0.9865, 0.1255, 0.8047], ["Zr", 0.5358, 0.0332, 0.6216], ["Zr", 0.2428, 0.5245, 0.6861], ["O", 0.8759, 0.478, 0.2788], ["O", 0.2597, 0.1361, 0.3787], ["Zr", 0.8844, 0.1858, 0.6665], ["O", 0.4495, 0.8573, 0.4573], ["Al", 0.3451, 0.4133, 0.8292], ["O", 0.8849, 0.2134, 0.8637], ["O", 0.5958, 0.0946, 0.7978], ["O", 0.3542, 0.1525, 0.7462], ["O", 0.7945, 0.9352, 0.8091], ["O", 0.1945, 0.2358, 0.8252], ["O", 0.3914, 0.5047, 0.3772], ["O", 0.686, 0.9791, 0.6789], ["O", 0.2142, 0.1193, 0.5672], ["Al", 0.7969, 0.0906, 0.3084], ["Zr", 0.487, 0.2355, 0.3578], ["Al", 0.8509, 0.4249, 0.364], ["Al", 0.8361, 0.0595, 0.4226], ["O", 0.7839, 0.4133, 0.5933], ["O", 0.0239, 0.3984, 0.6635], ["O", 0.7514, 0.1586, 0.5975], ["O", 0.0063, 0.4247, 0.5353], ["O", 0.7495, 0.6485, 0.4844], ["O", 0.4884, 0.404, 0.8582], ["Al", 0.7674, 0.2417, 0.8151], ["O", 0.6546, 0.7132, 0.3941], ["O", 0.4807, 0.7929, 0.8133], ["O", 0.5349, 0.8522, 0.5903], ["Al", 0.3453, 0.4142, 0.3034], ["O", 0.4932, 0.2027, 0.601], ["O", 0.8509, 0.4092, 0.4481], ["Zr", 0.145, 0.8871, 0.5611], ["Al", 0.5045, 0.9293, 0.3878], ["Zr", 0.038, 0.6028, 0.4512], ["O", 0.5684, 0.468, 0.6591], ["O", 0.4537, 0.3394, 0.2977], ["O", 0.2493, 0.8848, 0.799], ["Al", 0.6278, 0.8058, 0.6457], ["Al", 0.1023, 0.1065, 0.3463], ["Zr", 0.6131, 0.7447, 0.309], ["O", 0.167, 0.2566, 0.3005], ["O", 0.5828, 0.1677, 0.4961], ["O", 0.0302, 0.1275, 0.7164], ["O", 0.004, 0.1467, 0.6083], ["Al", 0.8208, 0.7286, 0.5546], ["O", 0.8507, 0.1901, 0.7583], ["O", 0.4277, 0.9579, 0.7006], ["O", 0.4137, 0.0158, 0.3663], ["O", 0.2686, 0.5398, 0.58], ["O", 0.2808, 0.5094, 0.8669], ["O", 0.9831, 0.7505, 0.7355], ["O", 0.1691, 0.9469, 0.6535], ["O", 0.155, 0.6973, 0.8951], ["Al", 0.6293, 0.351, 0.6394], ["O", 0.6834, 0.764, 0.7192], ["O", 0.6734, 0.5621, 0.7703], ["O", 0.8927, 0.2489, 0.2713], ["O", 0.8649, 0.1536, 0.488], ["O", 0.9466, 0.1243, 0.3581], ["Zr", 0.2075, 0.9314, 0.401], ["Zr", 0.2795, 0.6723, 0.8372], ["O", 0.1822, 0.6764, 0.6517], ["O", 0.3597, 0.1257, 0.8925], ["Zr", 0.2451, 0.064, 0.8213], ["O", 0.1712, 0.2895, 0.4949], ["O", 0.2157, 0.5644, 0.4588], ["Al", 0.0573, 0.3398, 0.3063], ["O", 0.7438, 0.3763, 0.8348], ["O", 0.6351, 0.2344, 0.6928], ["Al", 0.4976, 0.1217, 0.7404], ["O", 0.4756, 0.5743, 0.2577], ["O", 0.7147, 0.9293, 0.2728], ["O", 0.1869, 0.7326, 0.3862], ["O", 0.8952, 0.6013, 0.3828], ["O", 0.2245, 0.4964, 0.2906], ["O", 0.8, 0.6553, 0.8623], ["O", 0.6847, 0.2837, 0.3487], ["O", 0.1506, 0.6995, 0.5332], ["Zr", 0.3718, 0.7585, 0.5302], ["Zr", 0.2675, 0.6024, 0.3681], ["Zr", 0.4243, 0.1999, 0.5156], ["O", 0.0376, 0.92, 0.352], ["Zr", 0.6339, 0.9341, 0.7692], ["O", 0.1999, 0.6195, 0.7553], ["Al", 0.6635, 0.4757, 0.8373], ["H", 0.8586, 0.3884, 0.2606], ["H", 0.8729, 0.774, 0.28], ["H", 0.8028, 0.4964, 0.2655], ["H", 0.4225, 0.5965, 0.2296], ["H", 0.867, 0.675, 0.8935], ["H", 0.9048, 0.242, 0.9045], ["H", 0.421, 0.2291, 0.8912], ["H", 0.1402, 0.7744, 0.8857]]}, "definitions": "The barrier for holes is the channel's valence edge less the insulator's, and that for electrons is the insulator's conduction edge less the channel's. By our own rule, the glass's valence edge passes over one filled level for every 20 anions, which in oxides usually puts it 0.2 to 0.7 eV under the highest, and with nitrogen can put it further. Its conduction edge passes over up to as many empty levels that are spread over fewer than ten atoms.", "run_times": ["r²SCAN and HSE06 on the channel in our DFT code, 2 runs (3 to 12 atoms): 22 to 28 s each on 16 vCPUs (AMD EPYC, Intel Xeon).", "melt, quench and vibrations of the glass with PET-MAD, 6 runs (112 atoms): 2,454 to 3,212 s each on 4 vCPUs (AMD EPYC).", "r²SCAN relaxation of the glass in our DFT code, 6 runs (112 atoms): 98 to 473 s each on 16 vCPUs (AMD EPYC, Intel Xeon).", "levels of the glass in our DFT code, once with HSE06 and twice with dielectric-dependent PBE0, 6 runs (112 atoms): 279 to 484 s each on 16 vCPUs (AMD EPYC, Intel Xeon).", "melt and quench of the film with PET-MAD, 16 runs (124 atoms): 737 to 2,290 s each on 4 vCPUs (AMD EPYC, Intel Xeon).", "relaxation of the sheet on the film with PET-MAD and D3, 16 runs (160 atoms): 264 to 735 s each on 4 vCPUs (AMD EPYC, Intel Xeon).", "r²SCAN+rVV10 relaxation of the stack in our DFT code, 16 runs (160 atoms): 63 to 152 s each on 16 vCPUs (AMD EPYC, Intel Xeon)."]}